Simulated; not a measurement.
{"formula": "Ca2RhAgC", "space_group": "P4/mmm", "property": "orbital make-up of the electronic states", "method": {"name": "r²SCAN, with Löwdin's projections of the states", "program": "our DFT code", "known_error": "In our tests on 61 crystals, our DFT code and VASP agreed within 0.05 eV on a centre and 1 point on a share nine times in ten, but another choice of orbitals often changes a share by 10 to 60% of itself, and typically moves a centre by 0.1 eV, or by 0.3 for an early metal's d and 0.7 for a metal's p."}, "notes": ["Our DFT code projects the states on free atoms' orbitals, made orthogonal by Löwdin's method, and our own script averages over energy, so counts and shares are approximate.", "A shell's centre is the mean energy of the middle 80% of its filled states, over all its element's atoms, and its marks are the means around their 10% and 90% points. Its count includes its share of the bonds, so a formally empty shell has one too.", "Energies are from the Fermi level, and states are counted down to −12 eV, or −17 for C 2p. A shell may have gaps between its marks, so its centre is a mean and needn't be a level. Weight in a distant band can pull a mark far out, and the centre too.", "Densities of states are of both spins, and are converged to about 5%, except beside narrow peaks and in dips. Those at the Fermi level are averaged over about 0.1 eV, so beside a steep edge they take in its tail.", "The rest of the states lies in shells that aren't named, such as most elements' outer s, or in no orbital, as between the atoms. Most metals' empty p shells aren't projected on, so their neighbours' counts and shares take in part of that weight.", "The empty d shell of Ca is projected on for the shares, and not for the counts.", "The d shell of Ca is wide enough to take in part of the neighbours' states, so its weight at the Fermi level can be too high."], "structure": {"cell": {"a": 5.133, "c": 3.825}, "sites": [["Ca", "2e", 0, 0.5, 0.5], ["Rh", "1a", 0, 0, 0], ["Ag", "1c", 0.5, 0.5, 0], ["C", "1b", 0, 0, 0.5]], "relaxed_in": "r²SCAN", "starting_structure": "a calculated one from the Alexandria database"}, "values": {"filled_shells": {"Rh 4d": {"electrons_per_atom": 8.3, "centre_eV": -2.6, "lower_mark_eV": -5.2, "upper_mark_eV": -1.2}, "Ag 4d": {"electrons_per_atom": 9.9, "centre_eV": -4.74, "lower_mark_eV": -4.9, "upper_mark_eV": -4.5}, "C 2p": {"electrons_per_atom": 3.6, "centre_eV": -2.96, "lower_mark_eV": -5.2, "upper_mark_eV": -0.6}}, "states_at_the_fermi_level_per_eV_per_atom": 0.33, "mean_states_per_eV_per_atom_in_ranges_from_the_fermi_level": {"−1.5 to 0 eV": 0.48, "−0.3 to 0 eV": 0.33, "0 to 0.3 eV": 0.37, "0 to 1.5 eV": 0.35}, "shares_at_the_fermi_level_percent": {"Ca 3d": 33, "Rh 4d": 20, "C 2p": 18, "Ag 4d": 1, "the rest": 27}, "states_at_the_fermi_level_per_eV_per_atom_of_its_element": {"Ca 3d": 0.27, "Rh 4d": 0.34, "Ag 4d": 0.022, "C 2p": 0.3}}, "ground_state": {"method": "r²SCAN", "program": "our DFT code", "energy_above_hull_meV_per_atom": 87, "magnetic_order": "none"}, "notes_on_the_results": {"notes": ["Within 1.5 eV of the Fermi level the density of states, per eV and atom and averaged over about 0.1 eV, is highest (0.66) at the lower end of that range. Within 1.5 eV of the Fermi level it is lowest (0.25) at +1.10 eV."]}, "run_times": {"this_property": ["Our DFT code, r²SCAN single point with density of states, 2 runs (5 atoms, 441 k-points, 2,873-point k-mesh for the density of states): 16 to 42 s each on 4 vCPUs.", "Of these, the runs added for the analysis of the shells (methods run: r²SCAN) used 2.8 vCPU-minutes.", "Of these, the runs added for the analysis of the Fermi level (methods run: r²SCAN) used 64 vCPU-seconds.", "A calculation may also rest on runs that weren't added for it."]}}